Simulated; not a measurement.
{"formula": "LiBeN", "space_group": "P2_1/c", "property": "point defect", "of": {"defect": "interstitial N"}, "method": {"name": "r²SCAN supercell at one k-point, searched from several starting structures in PBEsol, corrected for its size, and set against HSE06's band edges", "program": "VASP 6.6.1, with our DFT code for the band edges and the permittivity, and pydefect 0.10.1 for the correction"}, "notes": ["Charges from +3 to −3 were calculated, in a supercell of 96 atoms whose images lie 9.8 Å apart. There, at one mean-value k-point, away from Γ, VASP relaxed 24 defect structures with PBEsol, and then, with r²SCAN, the best at each charge that the defect held. A relaxation stops, often at its first step in the second functional, once it is predicted to gain under 4 meV more in the first or 8 meV in the second, and that gain is counted. One that runs out of steps may have up to 50 meV left. The size correction (after Kumagai and Oba) uses a static permittivity of 7.2 to 10.4 by axis.", "Aligned by the mean electrostatic potential, HSE06's valence-band top lies 0.66 eV below r²SCAN's, and its conduction-band bottom 0.01 eV below r²SCAN's, whose gap is 3.25 eV with the supercell's settings. Unless it is said below, a deep level stays put while those edges move, so its depth changes by that edge's shift.", "N₂ is taken as no richer than at 1000 K and 1 bar, and all else is at 0 K.", "The remaining notes are on the crystal's structure and ground state.", "The gap in r²SCAN is typically 20 to 30% too narrow, by our tests."], "caution": "Some of these results are doubtful; see the notes after them.", "values": {"host_band_gap_eV": 3.9, "stable_charges": [2, 1, 0, -1, -3], "transition_levels": [{"charges": "+2/+1", "above_valence_band_eV": 0.16, "below_conduction_band_eV": 3.74}, {"charges": "+1/0", "above_valence_band_eV": 1.09, "below_conduction_band_eV": 2.81}, {"charges": "0/-1", "above_valence_band_eV": 2.0, "below_conduction_band_eV": 1.9}, {"charges": "-1/-3", "above_valence_band_eV": 3.63, "below_conduction_band_eV": 0.27}], "formation_energy_with_fermi_level_at_valence_band_top_eV": {"+3": 3.41, "+2": 2.44, "+1": 2.6, "0": 3.69, "-1": 5.69, "-2": 9.49, "-3": 12.94}, "formation_energy_with_fermi_level_in_mid_gap_eV": 3.69, "growth_for_these_energies": {"favours_the_defect": "most", "chemical_potentials_from_elements_at_0_K_eV": {"N": -1.03}, "in_equilibrium_with": ["N₂ gas at 1000 K and 1 bar"]}, "opposite_growth": {"chemical_potentials_from_elements_at_0_K_eV": {"N": -2.89}, "in_equilibrium_with": ["elemental Li", "solid Be₃N₂ from the Materials Project"], "adds_to_formation_energy_eV": 1.86}, "unpaired_electrons": {"+2": 1, "+1": 2, "0": 1, "-1": 0, "-3": 0}, "capture_of_a_carrier": {"charge_before": -1, "captures": "hole", "zero_phonon_line_eV": 2.0, "relaxation_energy_eV": 0.87, "mean_phonon_energy_meV": 82, "huang_rhys_factor": 10.6, "classical_barrier_to_nonradiative_capture_eV": 0.37, "emission_peak_if_radiative_eV": 1.14, "emission_width_at_300_K_eV": 0.65}}, "structure": {"cell": {"a": 4.518, "b": 4.722, "c": 5.777, "beta": 125.09}, "sites": [["Li", "4e", 0.1763, 0.042, 0.4119], ["Be", "4e", 0.4189, 0.6073, 0.6071], ["N", "4e", 0.3482, 0.6958, 0.3001]], "relaxed_in": "r²SCAN", "starting_structure": "a measured one from the Crystallography Open Database"}, "ground_state": {"method": "r²SCAN", "program": "our DFT code", "energy_above_hull_meV_per_atom": 0, "magnetic_order": "none"}, "notes_on_the_results": {"notes": ["The level (−1/−3) takes more than one electron at once (negative U), and there the charge −2 lies 0.17 eV higher.", "At a charge of −3, it has 3 Be at 1.62 to 1.74 Å and 4 Li at 1.90 to 2.06 Å, and one N atom has moved 0.7 Å away from it. At a charge of −1, it has 1 N at 1.55 Å and 2 Be at 1.57 to 1.74 Å. At a charge of 0, with one unpaired electron and 72% of the atoms' spin on two N, it has 1 N at 1.41 Å and 1 Be at 1.59 Å. At a charge of +1, with two unpaired electrons and 71% of the atoms' spin on two N, it has 1 N at 1.29 Å. At a charge of +2, with one unpaired electron and 73% of the atoms' spin on two N, it has 1 N at 1.22 Å.", "From its element at 0 K, whatever else that would form, it costs 1.03 eV less.", "At a charge of −1 the defect can capture a hole from the valence-band top, which frees 2.00 eV. The atoms then move, by 1.3 amu^½ Å in mass-weighted distance, and give 0.87 eV to phonons, so the emission peaks at 1.14 eV. Of that relaxation, 0.26 eV is the correction for the cell's size, mostly for the ions' polarisation beyond it. The motion and its forces are only those within the cell. By the forces that set off that motion, the phonons' mean energy is 82 meV, and so the Huang–Rhys factor is 11. That makes the band 0.63 eV wide at half its height in the cold, and 0.65 eV at 300 K. The two states' parabolas cross 0.37 eV up, which is the classical barrier to capture without light. Any error in HSE06's gap passes into these energies. Stiff modes rule the phonons' mean energy, so the Huang–Rhys factor is a lower bound. In our tests in GaN, this method's emission peaks were 0.15 to 0.9 eV too low.", "That near the valence-band top, and at so high a charge, (+2/+1) may not lie in the gap at all, given the error of the correction for the cell's size. That near the conduction-band bottom, and at so high a charge, (−1/−3) may not lie in the gap at all, given the error of the correction for the cell's size.", "At a charge of +3, where it isn't stable, the last carriers may be the band's own, which only so small a cell holds near the defect. The size correction reaches 2.4 eV, so the energy at a charge of +3 and −3 is less sure. The level (+2/+1) lies inside r²SCAN's own valence band, and would leave the gap if it moved with that edge to HSE06's. Each charge's spin was chosen at a k-point that splits degenerate levels, and in PBEsol unless another came close there, so a higher one may be the true one. Only its likeliest places were calculated, so a lower one may have been missed. Only the nearest neighbours are listed, so longer bonds may be left out. HSE06 often makes so wide a gap too narrow, by a few tenths of an eV or, in the widest, by over 2 eV, so levels may lie further from one edge or both than is given, and one just inside the true gap may be missed. The edges' error also passes into the formation energies of charged states, and of those with a shallow or localised carrier.", "The remaining notes are on the crystal's structure and ground state.", "Only estimates put some other structures of this formula higher, so one may still be lower. They rest partly on a stored DFT result in our DFT code's r²SCAN+rVV10, shifted by a fit to the scale of our DFT code's r²SCAN, and partly on structures that a learned potential relaxed, and DFT didn't."], "on_the_method": {"known_error": "This sort of defect wasn't checked systematically, but donors' levels deeper than 0.1 eV were 0.4 eV from measured ones on average, and anion vacancies' 0.6 eV; formation energies were 0.5 eV off for Schottky and Frenkel pairs, nearly all in halides, and a like calculation of neutral oxygen vacancies was 0.8 eV off."}}, "run_times": {"this_property": ["Our DFT code, r²SCAN single point (12 atoms, 90 k-points): 7 s on 4 vCPUs (AMD EPYC).", "Our DFT code, HSE06 single point with band energies (12 atoms, 48 k-points, bands at 1 k-point): 16 s on 16 vCPUs (AMD EPYC).", "Our DFT code, r²SCAN single point with band energies (12 atoms, 180 k-points, bands at 4 k-points): 7 s on 4 vCPUs (AMD EPYC).", "Our DFT code, r²SCAN DFPT Γ-point phonons, permittivity and Born charges with their ground state (12 atoms, 90 k-points, further k-points of its own for the field's response): 19 s on 16 vCPUs (AMD EPYC).", "pydefect, finite-size charge corrections, 29 runs: 2 to 3 s each on 4 vCPUs (AMD EPYC), summing to 67 s.", "Its runs, timed or not, include those on the perfect crystal, and any on an element, but not those behind its hull of competing phases."]}}